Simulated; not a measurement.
{"material": "amorphous Al₃₉Hf₂₅Sr₂₁Y₁₅ oxide", "family": "amorphous high-κ oxides", "design": {"base": "Al", "second": "Hf", "second_percent": 25, "third": "Y", "third_percent": 15, "fourth": "Sr", "fourth_percent": 21, "nitrogen": 0}, "nominal_atomic_percent": {"Al": 15.48, "Hf": 9.92, "O": 60.32, "Sr": 8.33, "Y": 5.95}, "method": "One cell of this glass, which learned potentials quenched from the melt and DFT then relaxed. One cell's values scatter about the glass's. Springs kept the hot anions from pairing. So fast a quench leaves more disorder than a real glass has, and the composition may really crystallise or unmix. VASP then calculated the cells in r²SCAN+rVV10 at one k-point, without spin. A cell counts as relaxed if no force is over 0.15 eV/Å. A learned potential proposes how the ions follow a strain or a field, and directions in which it slides are pinned. That can leave one cell's modulus a fifth too high. The moduli are Voigt's averages, an upper bound. Neighbours are counted within 1.32 times the cation's usual distance to its three nearest anions, and their means are over the cations. The mean bond length averages each kind of bond's median. The formation energy is from the elements' crystals and molecules, whose runs had their own cutoff and k-meshes, with no correction. The electrons' responses are plain r²SCAN's. The spectrum is of independent electrons on a finer mesh, with the empty bands raised by HSE06's shift. Tauc's line is fitted where α is 30,000 to 200,000 per cm, and no gap is given where it ends well below the cells' lowest transitions. The index is at 633 nm, from ε∞ in a finite field, with that spectrum's dispersion.", "check_against_measurements": {"summary": "Against measurements on dense films and bulk glasses of oxides and oxynitrides, this method's mean error, and its root-mean-square error in a change, were: density 1% low and 5% (45 cases); Young's modulus 18% low and 21% (29 cases); index 1% high and 3% (34 cases); dielectric constant κ 3% low and 37% (76 cases); Tauc gap 13% low and 23% (31 cases, and 1 with no value). Over amorphous materials of all sorts, they were 1% high and 2% for 50 bond lengths, and 1% high and 13% for 53 coordination numbers. No formation energy or thermal conductivity was compared.", "properties": {"density": {"bar": "met", "least_change_taken_as_resolved": "12%"}, "Young's modulus": {"bar": "missed, with an error in a change of 21% (23% among films), against a bar of 11% and 64% for predicting no change", "least_change_taken_as_resolved": "26%"}, "refractive index": {"bar": "missed, with an error in a change of 4.1% among films, against a bar of 3.5% and 19% for predicting no change", "least_change_taken_as_resolved": "7%"}, "dielectric constant κ": {"bar": "missed, with an error in a change of 37% (45% among films), against a bar of 15% and 90% for predicting no change", "least_change_taken_as_resolved": "57%"}, "Tauc gap": {"bar": "missed, with an error in a change of 23%, against a bar of 9% and 39% for predicting no change", "least_change_taken_as_resolved": "26%"}, "mean bond length": {"bar": "missed, with an error in a change of 2.7% among films, against a bar of 2% and 22% for predicting no change", "least_change_taken_as_resolved": "4%"}, "mean coordination number": {"bar": "missed, with an error in a change of 13% (15% among films), against a bar of 10% and 69% for predicting no change", "least_change_taken_as_resolved": "17%"}}}, "atoms_in_the_cell": {"Al": 16, "Hf": 10, "O": 61, "Sr": 8, "Y": 6}, "density_g_per_cm3": 5.494, "mean_coordination": 5.65, "mean_bond_length_angstrom": 2.18, "formation_energy_ev_per_atom": -3.477, "static_dielectric_constant": 13.527, "refractive_index": 1.85, "tauc_gap_ev": 5.261, "electronic_dielectric_constant": 3.342, "hse06_gap_between_levels_at_gamma_ev": 5.1, "failures": ["It gave no elastic constants. They came out unstable, which this method's noise can cause."], "structure_from_the_learned_potential": {"cubic_cell_side_angstrom": 11.052, "positions_angstrom": {"Al": [[2.108, 0.819, 6.115], [1.574, 3.265, 9.419], [0.953, 5.884, 7.756], [9.925, 3.962, 6.254], [9.636, 9.574, 7.792], [3.063, 6.59, 0.615], [0.181, 5.763, 2.073], [7.927, 3.294, 4.588], [10.708, 1.545, 7.807], [2.087, 10.235, 3.675], [0.985, 9.085, 7.259], [6.869, 9.129, 5.057], [2.372, 9.673, 0.572], [10.587, 2.988, 0.908], [8.229, 9.102, 10.415], [5.891, 6.53, 0.525]], "Hf": [[6.41, 3.878, 2.028], [3.549, 4.846, 3.023], [3.585, 4.235, 6.655], [6.913, 7.02, 8.783], [10.34, 10.714, 1.716], [5.935, 6.082, 5.217], [6.74, 10.685, 7.886], [4.403, 4.312, 10.177], [7.182, 0.054, 2.422], [9.685, 4.955, 10.125]], "O": [[4.05, 6.237, 6.413], [0.014, 5.345, 6.321], [1.953, 4.437, 8.049], [8.309, 4.617, 5.991], [2.264, 10.281, 6.998], [4.555, 6.378, 3.657], [6.947, 4.687, 3.838], [5.533, 6.057, 9.876], [10.609, 6.705, 3.394], [0.399, 10.531, 3.424], [8.637, 8.443, 8.798], [3.501, 10.5, 10.585], [3.181, 2.157, 6.573], [6.412, 9.282, 1.893], [6.178, 10.514, 4.161], [5.406, 4.106, 5.789], [0.724, 10.094, 0.474], [2.064, 5.98, 2.081], [7.409, 7.585, 4.338], [10.523, 9.046, 6.319], [0.417, 1.274, 6.18], [7.143, 5.633, 1.338], [6.679, 1.557, 8.547], [5.684, 8.777, 8.548], [5.891, 3.197, 0.12], [3.086, 10.068, 2.167], [7.829, 9.719, 6.428], [1.726, 7.474, 7.255], [2.557, 4.371, 4.689], [5.333, 8.299, 5.33], [0.269, 3.723, 10.478], [2.643, 0.679, 4.426], [10.265, 6.21, 0.595], [8.619, 0.54, 1.005], [2.764, 8.842, 4.509], [10.893, 6.219, 9.045], [7.251, 10.463, 9.927], [0.113, 9.357, 8.742], [1.109, 1.704, 8.762], [4.565, 3.133, 2.809], [8.043, 5.273, 9.056], [0.081, 4.052, 2.187], [9.836, 3.102, 7.79], [6.875, 6.626, 6.897], [8.958, 3.328, 0.213], [5.027, 10.807, 7.009], [7.069, 7.83, 10.829], [9.725, 2.972, 4.752], [9.487, 9.04, 0.511], [5.864, 0.585, 0.893], [9.418, 0.269, 7.879], [7.325, 2.251, 2.984], [0.089, 1.513, 1.596], [4.807, 3.81, 8.289], [7.327, 2.097, 5.788], [2.832, 5.52, 10.331], [4.573, 5.196, 1.177], [4.54, 7.673, 0.969], [8.824, 10.183, 3.156], [3.042, 2.775, 10.335], [2.099, 7.987, 0.197]], "Sr": [[3.562, 0.976, 8.691], [1.579, 6.774, 4.758], [3.681, 1.435, 1.219], [8.498, 7.515, 2.212], [5.094, 1.533, 4.992], [0.784, 2.45, 3.841], [9.443, 0.291, 5.206], [9.271, 6.949, 5.661]], "Y": [[3.986, 8.591, 6.893], [0.104, 8.055, 10.455], [7.419, 1.658, 10.644], [5.433, 9.582, 10.983], [4.648, 8.626, 3.179], [6.988, 3.518, 7.45]]}}, "structure_relaxed_by_dft": {"cubic_cell_side_angstrom": 11.019, "positions_angstrom": {"Al": [[2.098, 0.809, 6.108], [1.562, 3.247, 9.396], [0.946, 5.863, 7.752], [9.895, 3.942, 6.248], [9.58, 9.537, 7.734], [3.048, 6.576, 0.601], [0.19, 5.757, 2.075], [7.904, 3.282, 4.576], [10.664, 1.525, 7.802], [2.087, 10.197, 3.664], [0.981, 9.066, 7.241], [6.855, 9.093, 5.043], [2.368, 9.649, 0.544], [10.561, 2.972, 0.923], [8.209, 9.076, 10.389], [5.868, 6.522, 0.512]], "Hf": [[6.406, 3.857, 2.011], [3.529, 4.836, 2.997], [3.567, 4.224, 6.625], [6.901, 7.005, 8.76], [10.319, 10.673, 1.713], [5.917, 6.061, 5.195], [6.738, 10.646, 7.858], [4.388, 4.305, 10.147], [7.167, 0.052, 2.412], [9.634, 4.942, 10.124]], "O": [[4.015, 6.218, 6.38], [0.016, 5.323, 6.314], [1.942, 4.408, 8.023], [8.279, 4.599, 5.975], [2.269, 10.252, 6.988], [4.543, 6.358, 3.641], [6.937, 4.672, 3.817], [5.495, 6.059, 9.835], [10.581, 6.682, 3.405], [0.397, 10.477, 3.423], [8.605, 8.41, 8.771], [3.493, 10.49, 10.534], [3.17, 2.153, 6.545], [6.407, 9.247, 1.874], [6.168, 10.478, 4.147], [5.395, 4.085, 5.764], [0.721, 10.067, 0.458], [2.056, 5.991, 2.072], [7.383, 7.546, 4.321], [10.504, 9.023, 6.277], [0.404, 1.258, 6.174], [7.118, 5.621, 1.321], [6.593, 1.543, 8.539], [5.676, 8.783, 8.53], [5.885, 3.203, 0.098], [3.073, 10.033, 2.148], [7.838, 9.657, 6.41], [1.712, 7.451, 7.262], [2.547, 4.362, 4.668], [5.324, 8.265, 5.316], [0.24, 3.696, 10.44], [2.635, 0.675, 4.413], [10.233, 6.203, 0.613], [8.61, 0.547, 1.006], [2.777, 8.816, 4.505], [10.832, 6.188, 9.026], [7.245, 10.442, 9.907], [0.084, 9.344, 8.704], [1.108, 1.685, 8.739], [4.55, 3.123, 2.784], [7.999, 5.25, 9.036], [0.132, 4.043, 2.177], [9.785, 3.081, 7.785], [6.844, 6.612, 6.877], [8.919, 3.323, 0.265], [5.042, 10.772, 6.938], [7.05, 7.805, 10.797], [9.704, 2.962, 4.736], [9.462, 9.011, 0.519], [5.837, 0.598, 0.903], [9.348, 0.268, 7.859], [7.305, 2.231, 2.99], [0.122, 1.504, 1.608], [4.783, 3.79, 8.258], [7.321, 2.067, 5.779], [2.8, 5.493, 10.296], [4.55, 5.193, 1.162], [4.52, 7.658, 0.966], [8.797, 10.128, 3.148], [3.028, 2.769, 10.314], [2.104, 7.97, 0.142]], "Sr": [[3.639, 1.021, 8.656], [1.586, 6.762, 4.767], [3.615, 1.418, 1.232], [8.477, 7.489, 2.207], [5.082, 1.536, 4.966], [0.813, 2.465, 3.854], [9.409, 0.31, 5.175], [9.251, 6.925, 5.638]], "Y": [[3.973, 8.571, 6.875], [0.096, 8.035, 10.409], [7.399, 1.655, 10.608], [5.412, 9.566, 10.942], [4.648, 8.598, 3.167], [6.959, 3.501, 7.44]]}}, "run_times": ["melt and quench on the learned potential PET-MAD-S 1.6 (with VASP's single points, to correct its pressure), 6 runs (96 to 103 atoms): 3,875 to 7,868 s each on 4 vCPUs (AMD EPYC, Intel Xeon).", "r²SCAN+rVV10 relaxation in VASP, 6 runs (96 to 103 atoms): 320 to 438 s each on 16 vCPUs (AMD EPYC).", "r²SCAN response to a field in VASP, 4 runs (96 to 103 atoms): 824 to 2,202 s each on 16 vCPUs (AMD EPYC, Intel Xeon).", "r²SCAN+rVV10 force constants in VASP, 4 runs (96 to 103 atoms): 535 to 939 s each on 16 vCPUs (AMD EPYC).", "r²SCAN+rVV10 elastic constants in VASP, 5 runs (96 to 103 atoms): 972 to 1,246 s each on 16 vCPUs (AMD EPYC, Intel Xeon).", "HSE06 levels in VASP, 4 runs (96 to 103 atoms): 161 to 272 s each on 16 vCPUs (AMD EPYC).", "r²SCAN optical spectrum in VASP, 4 runs (96 to 103 atoms): 512 to 910 s each on 16 vCPUs (AMD EPYC).", "r²SCAN+rVV10 elastic constants in VASP, with no result: 1,290 s on 16 vCPUs (AMD EPYC)."]}